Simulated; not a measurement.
{"formula": "KCu2H3Se2O10", "space_group": "C2/m", "property": "surface energy and band edges", "of": {"face": "(2 0 -1)", "terminations": ["O (out of HO), with SeO at 1.50 Å, H (out of HO) at 1.76 Å and O at 1.98 Å beneath it as cut", "O (out of HO), with H at 0.92 Å, SeO at 1.50 Å, H (out of HO) at 1.76 Å and O at 1.98 Å beneath it as cut"]}, "method": {"name": "r²SCAN on a slab", "program": "dft"}, "notes": ["The cut isn't flat, but goes round some atoms.", "The cut breaks 8.8 Cu–O (2.34 Å), 8.8 K–O (2.83 Å) and 2.2 H–O (1.22 Å) bonds per nm², for the two new faces together.", "The slab's two sides differ, so its energy and stress are their means, and any pair of numbers is in the order of the terminations.", "The slab is bare and stoichiometric. A learned potential (PET-OMat) chose its cut.", "The remaining notes are on the crystal's structure and ground state.", "r²SCAN can choose the wrong magnetic order, or give one to a crystal that really has none."], "caution": "Some of these results are doubtful; see the notes after them.", "values": {"mean_surface_energy_J_per_m2": null, "ionisation_energy_eV": null, "electron_affinity_eV": null}, "structure": {"cell": {"a": 9.129, "b": 6.422, "c": 7.897, "beta": 117.76}, "sites": [["K", "2a", 0, 0, 0], ["Cu", "4f", 0.25, 0.25, 0.5], ["H", "2c", 0, 0, 0.5], ["H", "4i", 0.197, 0, 0.7066], ["Se", "4i", 0.4229, 0, 0.2119], ["O", "4i", 0.1508, 0, 0.5673], ["O", "4i", 0.3024, 0, 0.9829], ["O", "4i", 0.3134, 0, 0.329], ["O", "8j", 0.0412, 0.2876, 0.2709]], "relaxed_in": "r²SCAN", "starting_structure": "a calculated one from the Materials Cloud three-dimensional crystals database, as copied in the data set Massive Atomic Diversity", "slab": {"atoms": 90, "thickness_A": 22.6, "surface_cell": {"a": 6.42, "b": 7.74, "gamma": 114.5}}}, "ground_state": {"method": "r²SCAN", "program": "dft", "energy_above_hull_meV_per_atom": 0, "magnetic_order": "ferromagnetic", "kind_of_order_is_decided_in_this_method": false}, "notes_on_the_results": {"notes": ["As cut, the slab has an electric field inside, from a polar cut or from charge that passes between its sides, and it wasn't relaxed. Another termination of this face needn't have one. Such a field tilts a slab's levels, and makes its energy depend on its thickness. So its figures are unreliable, and none is given as a value.", "The remaining notes are on the crystal's structure and ground state.", "The magnetic order is undecided, since the lowest states are too close to rank with confidence.", "Without a U, the gap in r²SCAN of a compound with moments on an open d shell can be several times too narrow."], "on_the_method": {"known_error": "None applies, since it gives no value."}}, "run_times": {"this_property": ["The learned potential PET-OMat, first guess at the structure, which DFT may not use (18 atoms): 8 s on 4 vCPUs (Intel Xeon).", "The learned potential PET-OMat, screening and relaxations of candidate slabs, 5 runs (at most 96 atoms): from 88 s (1 face) to 12 min (12 faces) on 16 vCPUs (AMD EPYC), summing to 22 min.", "r²SCAN single point, 24 runs (spin-polarised): from 17 s (18 atoms, 96 k-points) to 12 min (72 atoms, 70 k-points, cell with vacuum) on 16 vCPUs, summing to 90 min.", "r²SCAN single point, 4 runs (18 atoms, spin-polarised): from 20 s (60 k-points) to 31 s (72 k-points) on 4 vCPUs (AMD EPYC), summing to 1.7 min.", "r²SCAN relaxation in a fixed cell, 5 runs (spin-polarised, cell with vacuum): from 81 s (72 atoms, 6 k-points, 6 steps) to 6.2 min (108 atoms, 12 k-points, 8 steps) on 16 vCPUs (AMD EPYC), summing to 18 min.", "r²SCAN single point with band energies, 2 runs (spin-polarised, cell with vacuum): 6.1 min (108 atoms, 18 k-points, bands at 22 k-points) and 9.8 min (72 atoms, 70 k-points, bands at 29 k-points) on 16 vCPUs (AMD EPYC).", "r²SCAN single point with band energies (18 atoms, 45 k-points, bands at 1 k-point, spin-polarised): 12 s on 4 vCPUs (AMD EPYC).", "HSE06 single point with band energies (18 atoms, 45 k-points, bands at 2 k-points, spin-polarised): 45 s on 16 vCPUs (AMD EPYC).", "HSE06 single point, 2 runs (spin-polarised, cell with vacuum): 6.3 min (54 atoms, 12 k-points) and 7.2 min (72 atoms, 6 k-points) on 16 vCPUs (AMD EPYC).", "Together these used 43 vCPU-hours.", "These runs were for 6 cuts of its faces together."]}}